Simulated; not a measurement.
{"formula": "C14H13IN2PdS", "space_group": "P-1", "property": "electric field gradients and quadrupole couplings", "method": {"name": "r²SCAN+rVV10", "program": "dft", "known_error": "In our tests on 74 crystals, 83 quadrupole couplings of various elements lay typically 10% from the measured ones, and within 25% four times in five, though small ones can be far off."}, "notes": ["The gradients are for atoms at rest. Vzz is the tensor's principal value of largest size. A coupling is the size of eQVzz/h, for the isotope's tabulated quadrupole moment Q (Stone, IAEA, INDC(NDS)-0833, 2021). A site's number counts its element's sites in the structure's order.", "Spin–orbit coupling is left out, which can move the gradients at and beside I. In our tests it moved some heavy elements' by next to nothing, and Bi's in Bi₂Se₃ by over half.", "Our tests had no ²H, and no ¹⁴N in a molecule. Where water or a CH₃, NH₃ or NH₄ group turns, a measured coupling is an average, and can be far smaller."], "caution": "The crystal's structure or ground state is in some doubt; see the notes after the results.", "values": {"sites": {"N1": {"Vzz_1e21_V_per_m2": -11.0, "asymmetry": 0.15, "isotope": "14N", "quadrupole_coupling_size_MHz": 5.44, "highest_NQR_line_MHz": 4.28}, "N2": {"Vzz_1e21_V_per_m2": -3.86, "asymmetry": 0.64, "isotope": "14N", "quadrupole_coupling_size_MHz": 1.91, "highest_NQR_line_MHz": 1.74}, "H1": {"Vzz_1e21_V_per_m2": 2.77, "asymmetry": 0.03, "isotope": "2H", "quadrupole_coupling_size_MHz": 0.191, "highest_NQR_line_MHz": 0.145}, "H2": {"Vzz_1e21_V_per_m2": 2.82, "asymmetry": 0.03, "isotope": "2H", "quadrupole_coupling_size_MHz": 0.195, "highest_NQR_line_MHz": 0.148}, "H3": {"Vzz_1e21_V_per_m2": 2.89, "asymmetry": 0.07, "isotope": "2H", "quadrupole_coupling_size_MHz": 0.2, "highest_NQR_line_MHz": 0.153}, "H4": {"Vzz_1e21_V_per_m2": 2.82, "asymmetry": 0.03, "isotope": "2H", "quadrupole_coupling_size_MHz": 0.195, "highest_NQR_line_MHz": 0.147}, "H5": {"Vzz_1e21_V_per_m2": 2.9, "asymmetry": 0.05, "isotope": "2H", "quadrupole_coupling_size_MHz": 0.201, "highest_NQR_line_MHz": 0.153}, "H6": {"Vzz_1e21_V_per_m2": 2.87, "asymmetry": 0.06, "isotope": "2H", "quadrupole_coupling_size_MHz": 0.198, "highest_NQR_line_MHz": 0.152}, "H7": {"Vzz_1e21_V_per_m2": 2.77, "asymmetry": 0.04, "isotope": "2H", "quadrupole_coupling_size_MHz": 0.192, "highest_NQR_line_MHz": 0.146}, "H8": {"Vzz_1e21_V_per_m2": 2.71, "asymmetry": 0.03, "isotope": "2H", "quadrupole_coupling_size_MHz": 0.187, "highest_NQR_line_MHz": 0.142}, "H9": {"Vzz_1e21_V_per_m2": 2.88, "asymmetry": 0.05, "isotope": "2H", "quadrupole_coupling_size_MHz": 0.199, "highest_NQR_line_MHz": 0.152}, "H10": {"Vzz_1e21_V_per_m2": 2.78, "asymmetry": 0.04, "isotope": "2H", "quadrupole_coupling_size_MHz": 0.192, "highest_NQR_line_MHz": 0.146}, "H11": {"Vzz_1e21_V_per_m2": 2.89, "asymmetry": 0.05, "isotope": "2H", "quadrupole_coupling_size_MHz": 0.199, "highest_NQR_line_MHz": 0.152}, "H12": {"Vzz_1e21_V_per_m2": 2.86, "asymmetry": 0.05, "isotope": "2H", "quadrupole_coupling_size_MHz": 0.198, "highest_NQR_line_MHz": 0.151}, "H13": {"Vzz_1e21_V_per_m2": 2.83, "asymmetry": 0.07, "isotope": "2H", "quadrupole_coupling_size_MHz": 0.195, "highest_NQR_line_MHz": 0.15}, "Pd": {"Vzz_1e21_V_per_m2": null}, "C1": {"Vzz_1e21_V_per_m2": 0.63, "asymmetry": 0.2}, "C2": {"Vzz_1e21_V_per_m2": 2.39, "asymmetry": 0.18}, "C3": {"Vzz_1e21_V_per_m2": 3.61, "asymmetry": 0.23}, "C4": {"Vzz_1e21_V_per_m2": 3.28, "asymmetry": 0.22}, "C5": {"Vzz_1e21_V_per_m2": 2.54, "asymmetry": 0.22}, "C6": {"Vzz_1e21_V_per_m2": -2.22, "asymmetry": 0.22}, "C7": {"Vzz_1e21_V_per_m2": 3.54, "asymmetry": 0.45}, "C8": {"Vzz_1e21_V_per_m2": 3.1, "asymmetry": 0.05}, "C9": {"Vzz_1e21_V_per_m2": 2.93, "asymmetry": 0.32}, "C10": {"Vzz_1e21_V_per_m2": -2.44, "asymmetry": 0.08}, "C11": {"Vzz_1e21_V_per_m2": 3.13, "asymmetry": 0.06}, "C12": {"Vzz_1e21_V_per_m2": -2.44, "asymmetry": 0.29}, "C13": {"Vzz_1e21_V_per_m2": 3.2, "asymmetry": 0.05}, "C14": {"Vzz_1e21_V_per_m2": 2.86, "asymmetry": 0.19}, "S": {"Vzz_1e21_V_per_m2": -21.0, "asymmetry": 0.69, "isotope": "33S", "quadrupole_coupling_size_MHz": 35.3, "highest_NQR_line_MHz": 19.0}, "I": {"Vzz_1e21_V_per_m2": 45.0, "asymmetry": 0.33, "Vzz_axis": "towards a neighbouring Pd", "isotope": "127I", "quadrupole_coupling_size_MHz": 748, "highest_NQR_line_MHz": 220}}}, "structure": {"cell": {"a": 7.244, "b": 9.225, "c": 11.502, "alpha": 108.26, "beta": 93.81, "gamma": 98.51}, "sites": [["N", "2i", 0.2196, 0.0776, 0.0263], ["N", "2i", 0.2621, 0.9427, 0.9904], ["H", "2i", 0.0042, 0.202, 0.5504], ["H", "2i", 0.1103, 0.3931, 0.567], ["H", "2i", 0.1025, 0.435, 0.3722], ["H", "2i", 0.0702, 0.4924, 0.8804], ["H", "2i", 0.1413, 0.3467, 0.1497], ["H", "2i", 0.212, 0.0012, 0.3982], ["H", "2i", 0.2202, 0.4082, 0.9611], ["H", "2i", 0.2495, 0.2574, 0.5867], ["H", "2i", 0.2426, 0.0685, 0.8093], ["H", "2i", 0.2447, 0.3902, 0.8048], ["H", "2i", 0.3016, 0.9415, 0.5935], ["H", "2i", 0.3831, 0.6795, 0.5317], ["H", "2i", 0.4233, 0.5481, 0.6876], ["Pd", "2i", 0.29, 0.8289, 0.1101], ["C", "2i", 0.1277, 0.2721, 0.5326], ["C", "2i", 0.1323, 0.3198, 0.3286], ["C", "2i", 0.1513, 0.2221, 0.3985], ["C", "2i", 0.1521, 0.2708, 0.2042], ["C", "2i", 0.1936, 0.074, 0.3418], ["C", "2i", 0.1934, 0.123, 0.1487], ["C", "2i", 0.2157, 0.0213, 0.2182], ["C", "2i", 0.21, 0.4651, 0.8915], ["C", "2i", 0.281, 0.9546, 0.7809], ["C", "2i", 0.296, 0.878, 0.8677], ["C", "2i", 0.3112, 0.882, 0.6607], ["C", "2i", 0.347, 0.7307, 0.8333], ["C", "2i", 0.358, 0.7344, 0.626], ["C", "2i", 0.3785, 0.6597, 0.7125], ["S", "2i", 0.3875, 0.6399, 0.9463], ["I", "2i", 0.3388, 0.6992, 0.2775]], "relaxed_in": "r²SCAN+rVV10", "starting_structure": "a measured one from the Crystallography Open Database"}, "ground_state": {"method": "r²SCAN+rVV10", "program": "dft", "energy_above_hull_meV_per_atom": 250, "magnetic_order": "none"}, "notes_on_the_results": {"notes": ["In 10²¹ V/m², Vzz comes out as −5.16 (asymmetry 0.79) at Pd. That isn't given as a value, since it's what is left of large parts that cancel, on which our codes have disagreed.", "By Löwdin's projections, I's p orbital along the axis of Vzz holds 1.61 electrons, and the two across it 1.93 each on average. These counts move charge from anions to cations, so they compare only between sites with like neighbours, and to about 0.03 electron. In our tests such counts followed large changes of a gradient, but not always those of about 10%.", "The remaining notes are on the crystal's structure and ground state.", "Its volume ends 5% smaller than in the measured structure from which it began. The calculation leaves out thermal and zero-point expansion.", "In our tests on crystals of molecules, so narrow a gap in r²SCAN+rVV10 was typically 25 to 40% narrower than HSE06's."]}, "run_times": {"this_property": ["r²SCAN+rVV10 single point with electric field gradients (64 atoms, 60 k-points): 30 s on 16 vCPUs (AMD EPYC).", "r²SCAN+rVV10 single point (64 atoms, 60 k-points): 42 s on 16 vCPUs (AMD EPYC).", "Together these used 19 vCPU-minutes."]}}